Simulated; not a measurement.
{"film": "amorphous Ga–Zn oxide (Ga:Zn = 1:5)", "defect": "an oxygen vacancy", "method": "Plane-wave PAW DFT in VASP 6.6.1, with the potentials In_d, Ga_d_GW, Zn, O and H, at 450 eV, in a periodic amorphous cell of about 72 metal atoms, made self-consistent at the one k-point (¼, ¼, ¼). Each run begins with a rough one in PBEsol, which in a charged cell gives a BRMIX warning, as it starts from neutral atoms. Every run is a single point at a structure that r²SCAN relaxed in our DFT code, in a cell that a learned potential had quenched. A defect's structure is a minimum from a search about one site. It needn't be the lowest there, nor its charge the stable one. The cell has one defect for about 100 O, and a uniform background cancels any charge. Its O are matched to the perfect film's by the least movement, which also names any vacant site, and a distance from the defect is from the nearest of that site and its H. r²SCAN and LAK are meta-GGAs, and HSE06 is a screened hybrid. A hyperfine coupling, as ESR or ENDOR sees it, is between the cell's one unpaired electron and a nucleus, with the atoms at rest, scalar relativity and no spin–orbit coupling. It has an isotropic (Fermi contact) part and a dipolar one, and its principal values include both. The core's polarisation is included for O, and left out for the metals. The nuclear g-factors are 5.586 for ¹H, −0.758 for ¹⁷O, 1.231 for ¹¹⁵In, 1.344 for ⁶⁹Ga and 0.350 for ⁶⁷Zn, from PySCF's table. An atom's spin is that within its own sphere, so the atoms' spins add up to less than one, and H's small sphere holds only about 37% of a neutral H atom's. The spread is the share of the atoms over which the spin lies, by the participation ratio of their spins' sizes. The pattern's standard deviation is that in field of all the ESR lines together, resolved splittings included, from the couplings of all the cell's In, Ga and H, taken as those isotopes, over all directions, at a g of 2 and in a much greater field. It isn't one line's width, and where one nucleus gives most of it, ESR may see separate lines. In, Ga and Zn count as bonded to O within 2.65, 2.35 and 2.5 Å, and to H within 2.45, 2.2 and 2.25, and H to O within 1.3.", "film's_making": "The film is modelled by 7 cubic, periodic and stoichiometric cells of 150 atoms, with no surface and no hydrogen of their own. A learned potential cooled each from a melt, at 30 K/ps from 1,900 to 700 K, at no pressure. Most compositions were cooled more slowly, but those like this one then tend to crystallise. 1 more of this film's cells was dropped for beginning to crystallise. r²SCAN relaxed the cells to zero pressure, though a cube keeps a shear stress of about 1 GPa, and aged them: it put a vacancy (neutral, and +2) or a proton at each O, or a hydride beside each metal atom, relaxed, undid that and relaxed again, and kept any form that was over 0.04 eV lower with no O–O or metal–metal bond. A wider search can still find lower ones. A sputtered or ALD film isn't made so, and its structure may differ.", "known_errors": "Such a form is almost never the stable one, and many sites have none. Of about 2,100, 99% lay over the mean of the two neighbouring charges in HSE06, and a neutral H atom by 1.7 to 3.2 eV. In eight small radicals in r²SCAN, each element's largest principal values were on average within 3% of those of PySCF with all electrons. In another, whose spin lies in a p orbital of O, r²SCAN's isotropic part there was 50% too large, and HSE06's 4%. At a Zn with spin in its d shell, the core's term that is left out can exceed the isotropic coupling. In six defects' cells in r²SCAN, four k-points moved the largest isotropic coupling by at most 3%, though in three the gap closed, so a larger cell, which wasn't tried, might not hold the electron so. LAK's and HSE06's values are at r²SCAN's structure, and would differ at their own. No second code has repeated a film.", "lab_check": "Against the largest principal values at ten nuclei, of interstitial Zn in ZnSe, H in CaF₂, muonium in MgO and the radicals ZnH, GaO and InO, HSE06's median miss was 5%, with eight within 30%, which passes our bars of 15% and three quarters. r²SCAN's was 5%, and LAK's 6%. But the only Ga and In among them, in GaO and InO, were 46 and 68% too small in HSE06, 30 and 44% in r²SCAN, and 10 and 12% in LAK. We found no measured coupling of a vacancy, or in a film.", "series": "Hyperfine couplings: oxygen vacancies in amorphous Ga–Zn oxide (Ga:Zn = 1:5)", "cell": {"name": "cell 1, site 86", "atoms_with_no_defect": "Ga12 Zn60 O78", "side_Å": 12.43, "film's_density_g/cm³": 5.27}, "charge": "+1", "metals_about_the_vacant_site_in_the_perfect_film": "Ga2Zn", "atoms_within_4_Å_of_the_defect_or_described_below,_by_their_numbers_in_this_cell,_xyz_in_Å": "the vacant site: 0.00 0.00 0.00; Ga 8: -1.33 -0.04 -0.87; Zn 54: 1.42 -0.13 -1.04; Ga 0: 0.95 0.64 1.75; O 95: -0.62 1.68 1.43; O 82: 2.14 -0.42 0.77; O 75: -2.45 -0.96 0.29; O 118: -2.04 1.59 -1.19; O 127: 2.11 1.61 -1.46; O 143: 1.59 -1.92 -1.73; O 97: -1.87 -1.17 -2.32; O 88: 0.47 -0.22 3.28; Zn 22: -2.30 2.37 0.64; Zn 70: -0.12 -2.11 -2.70; O 119: 2.03 2.15 1.93; Zn 58: 1.76 -3.11 -0.13; O 79: 0.96 -3.10 1.54; Zn 62: 2.25 2.91 0.06; Ga 2: -3.17 -1.00 1.94; Zn 64: 0.25 3.36 1.99; Zn 43: 0.99 -2.07 3.18", "electrons": "one more than O²⁻, OH⁻, H⁻ and H₂ need", "spin's_spread": {"r²SCAN": 0.054, "LAK": 0.053, "HSE06": 0.045}, "atom_with_the_most_spin_in_its_sphere": {"r²SCAN": "Ga 8", "LAK": "Ga 8", "HSE06": "Ga 8"}, "nuclei,_which_are_any_H_and_the_atoms_with_the_most_spin_or_contact_density": [{"nucleus": "⁶⁹Ga of atom 8", "neighbours": "O at 1.81, 1.85 and 1.91 Å; nearest metal Zn at 2.76 Å", "from_the_defect_Å": 1.59, "in_the_perfect_film": "O at 1.80, 1.81, 1.83 and 1.87 Å; nearest metal Zn at 2.82 Å", "moved_from_there_Å": 0.32, "spin_in_s,_p_and_d": {"r²SCAN": "0.086 0.108 0.007", "LAK": "0.090 0.109 0.006", "HSE06": "0.093 0.116 0.009"}, "isotropic_coupling_MHz": {"r²SCAN": 1626, "LAK": 1719, "HSE06": 1747}, "principal_values_MHz": {"r²SCAN": [1555, 1558, 1766], "LAK": [1643, 1645, 1870], "HSE06": [1670, 1672, 1899]}}, {"nucleus": "⁶⁷Zn of atom 54", "neighbours": "O at 1.91, 1.92 and 1.97 Å; nearest metal Ga at 2.76 Å", "from_the_defect_Å": 1.77, "in_the_perfect_film": "O at 1.94, 1.95, 1.96 and 2.02 Å; nearest metal Zn at 3.02 Å", "moved_from_there_Å": 0.44, "spin_in_s,_p_and_d": {"r²SCAN": "0.012 0.038 0.029", "LAK": "0.011 0.039 0.028", "HSE06": "0.016 0.041 0.024"}, "isotropic_coupling_MHz": {"r²SCAN": 48.7, "LAK": 43.1, "HSE06": 61.6}, "principal_values_MHz": {"r²SCAN": [35.1, 42.9, 68.1], "LAK": [29.1, 36.6, 63.5], "HSE06": [48.4, 54.8, 81.5]}}, {"nucleus": "¹⁷O of atom 118", "neighbours_(and_how_many_O_each_metal_has)": "Ga at 1.81 Å (3 O), Zn at 2.00 Å (4 O), Zn at 2.01 Å (4 O), Zn at 2.16 Å (4 O)", "from_the_defect_Å": 2.85, "in_the_perfect_film": "Ga at 1.81 Å (4 O), Zn at 1.99 Å (4 O), Zn at 2.00 Å (4 O), Zn at 2.20 Å (5 O)", "moved_from_there_Å": 0.21, "spin_in_s,_p_and_d": {"r²SCAN": "0.003 0.064 0.000", "LAK": "0.003 0.066 0.000", "HSE06": "0.003 0.061 0.000"}, "isotropic_coupling_MHz": {"r²SCAN": -25.3, "LAK": -28.6, "HSE06": -24.8}, "principal_values_MHz": {"r²SCAN": [-12.2, -12.3, -51.3], "LAK": [-15.8, -16.1, -53.8], "HSE06": [-12.1, -12.2, -50.1]}}, {"nucleus": "¹⁷O of atom 97", "neighbours_(and_how_many_O_each_metal_has)": "Ga at 1.91 Å (3 O), Zn at 2.02 Å (4 O), Zn at 2.03 Å (4 O), Zn at 2.05 Å (4 O)", "from_the_defect_Å": 3.2, "in_the_perfect_film": "Ga at 1.87 Å (4 O), Zn at 2.01 Å (4 O), Zn at 2.05 Å (4 O), Zn at 2.06 Å (4 O)", "moved_from_there_Å": 0.17, "spin_in_s,_p_and_d": {"r²SCAN": "0.005 0.058 0.000", "LAK": "0.005 0.060 0.000", "HSE06": "0.005 0.059 0.000"}, "isotropic_coupling_MHz": {"r²SCAN": -39.5, "LAK": -42.3, "HSE06": -40.8}, "principal_values_MHz": {"r²SCAN": [-27.8, -27.9, -62.8], "LAK": [-31.0, -31.2, -64.7], "HSE06": [-28.6, -28.9, -64.7]}}, {"nucleus": "⁶⁹Ga of atom 0", "neighbours": "O at 1.82, 1.86, 1.86 and 1.91 Å; nearest metal Zn at 2.82 Å", "from_the_defect_Å": 2.09, "in_the_perfect_film": "O at 1.80, 1.82, 1.86 and 1.87 Å; nearest metal Zn at 2.72 Å", "moved_from_there_Å": 0.73, "spin_in_s,_p_and_d": {"r²SCAN": "-0.002 -0.002 0.000", "LAK": "-0.002 -0.003 0.000", "HSE06": "-0.002 -0.002 0.001"}, "isotropic_coupling_MHz": {"r²SCAN": -28.2, "LAK": -32.0, "HSE06": -29.7}, "principal_values_MHz": {"r²SCAN": [-27.9, -28.1, -28.7], "LAK": [-31.3, -31.9, -32.8], "HSE06": [-29.3, -29.7, -30.1]}}, {"nucleus": "⁶⁷Zn of atom 70", "neighbours": "O at 1.91, 1.94, 1.97 and 2.02 Å; nearest metal Zn at 2.97 Å", "from_the_defect_Å": 3.43, "in_the_perfect_film": "O at 1.90, 1.95, 1.97 and 2.06 Å; nearest metal Zn at 2.93 Å", "moved_from_there_Å": 0.21, "spin_in_s,_p_and_d": {"r²SCAN": "-0.002 -0.003 0.002", "LAK": "-0.002 -0.003 0.002", "HSE06": "-0.002 -0.002 0.001"}, "isotropic_coupling_MHz": {"r²SCAN": -9.4, "LAK": -9.7, "HSE06": -8.6}, "principal_values_MHz": {"r²SCAN": [-9.1, -9.3, -9.7], "LAK": [-9.5, -9.6, -10.0], "HSE06": [-8.4, -8.5, -8.9]}}], "ESR_pattern's_standard_deviation_mT": {"whole": {"r²SCAN": 65.1, "LAK": 68.8, "HSE06": 69.9}, "without_the_nucleus_that_adds_most": {"r²SCAN": 1.2, "LAK": 1.3, "HSE06": 1.2}}, "run_times": ["r²SCAN single point with spin, and hyperfine couplings, in VASP (149 atoms): 1,063 s on 16 vCPUs (Intel Xeon).", "LAK single point with spin, and hyperfine couplings, in VASP (149 atoms): 1,052 s on 16 vCPUs (Intel Xeon).", "HSE06 single point with spin, and hyperfine couplings, in VASP (149 atoms): 3,374 s on 32 vCPUs (Intel Xeon)."]}